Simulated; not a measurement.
{"formula": "Ba3SrCa2W2O12", "space_group": "P1", "property": "electric field gradients and quadrupole couplings", "method": {"name": "r²SCAN", "program": "dft", "known_error": "In our tests on 74 crystals, 83 quadrupole couplings of various elements lay typically 10% from the measured ones, and within 25% four times in five, though small ones can be far off."}, "notes": ["The gradients are for atoms at rest. Vzz is the tensor's principal value of largest size. A coupling is the size of eQVzz/h, for the isotope's tabulated quadrupole moment Q (Stone, IAEA, INDC(NDS)-0833, 2021). A site's number counts its element's sites in the structure's order.", "Spin–orbit coupling is left out, which can move the gradients at and beside W. In our tests it moved some heavy elements' by next to nothing, and Bi's in Bi₂Se₃ by over half.", "We haven't compared a gradient at W1 and W2 with measurement, so the known error doesn't cover it.", "The remaining notes are on the crystal's structure and ground state.", "In a wide-gap oxide of Ti, V, Nb, Ta, Mo or W, the gap in r²SCAN is typically 0 to 15% below the measured edge of absorption, by our tests."], "caution": "Some of these results are doubtful; see the notes after them.", "structure": {"cell": {"a": 5.899, "b": 5.933, "c": 10.186, "alpha": 73.31, "beta": 73.38, "gamma": 60.28}, "sites": [["Ba", "1a", 0, 0, 0], ["Ba", "1a", 0.2483, 0.2528, 0.2497], ["Ba", "1a", 0.5037, 0.498, 0.4997], ["Sr", "1a", 0.7371, 0.7574, 0.7556], ["Ca", "1a", 0.3742, 0.3765, 0.8724], ["Ca", "1a", 0.8753, 0.8751, 0.3777], ["W", "1a", 0.1252, 0.1252, 0.6278], ["W", "1a", 0.6261, 0.6258, 0.123], ["O", "1a", -0.0036, 0.455, 0.501], ["O", "1a", 0.0731, 0.9653, 0.5067], ["O", "1a", 0.1542, 0.3104, 0.745], ["O", "1a", 0.2762, 0.7945, 0.7516], ["O", "1a", 0.2724, 0.7233, 0.2272], ["O", "1a", 0.4852, 0.0343, 0.5312], ["O", "1a", 0.5022, 0.956, -0.0042], ["O", "1a", 0.5616, 0.4726, 1.0036], ["O", "1a", 0.6925, 0.7811, 0.2413], ["O", "1a", 0.7498, 0.2914, 0.2473], ["O", "1a", 0.7749, 0.1886, 0.7291], ["O", "1a", 0.9816, 0.5292, 0.0221]], "relaxed_in": "r²SCAN", "starting_structure": "a calculated one from the Materials Project"}, "values": {"sites": {"Ba1": {"Vzz_1e21_V_per_m2": -3.68, "asymmetry": 0.75, "isotope": "137Ba", "quadrupole_coupling_size_MHz": 21.0, "highest_NQR_line_MHz": 11.4}, "Ba2": {"Vzz_1e21_V_per_m2": -3.61, "asymmetry": 0.74, "isotope": "137Ba", "quadrupole_coupling_size_MHz": 20.6, "highest_NQR_line_MHz": 11.2}, "Ba3": {"Vzz_1e21_V_per_m2": -5.6, "asymmetry": 0.68, "isotope": "137Ba", "quadrupole_coupling_size_MHz": 32.0, "highest_NQR_line_MHz": 17.2}, "Sr": {"Vzz_1e21_V_per_m2": -2.9, "asymmetry": 0.69, "isotope": "87Sr", "quadrupole_coupling_size_MHz": 21.4, "highest_NQR_line_MHz": 3.42}, "Ca1": {"Vzz_1e21_V_per_m2": 0.98, "asymmetry": 0.45, "isotope": "43Ca", "quadrupole_coupling_size_MHz": 0.971, "highest_NQR_line_MHz": 0.204}, "Ca2": {"Vzz_1e21_V_per_m2": 0.31, "asymmetry": 0.94, "isotope": "43Ca", "quadrupole_coupling_size_MHz": 0.305, "highest_NQR_line_MHz": 0.059}, "W1": {"Vzz_1e21_V_per_m2": 2.19, "asymmetry": 0.32}, "W2": {"Vzz_1e21_V_per_m2": 2.01, "asymmetry": 0.31}, "O1": {"Vzz_1e21_V_per_m2": 1.3, "asymmetry": 0.85, "Vzz_axis": "at 72° to its shortest bond (to W)", "isotope": "17O", "quadrupole_coupling_size_MHz": 0.803, "highest_NQR_line_MHz": 0.218}, "O2": {"Vzz_1e21_V_per_m2": -0.87, "asymmetry": 0.74, "Vzz_axis": "at 70° to its shortest bond (to W)", "isotope": "17O", "quadrupole_coupling_size_MHz": 0.539, "highest_NQR_line_MHz": 0.149}, "O3": {"Vzz_1e21_V_per_m2": -0.72, "asymmetry": 0.51, "Vzz_axis": "at 80° to its shortest bond (to W)", "isotope": "17O", "quadrupole_coupling_size_MHz": 0.446, "highest_NQR_line_MHz": 0.128}, "O4": {"Vzz_1e21_V_per_m2": -0.98, "asymmetry": 0.87, "Vzz_axis": "at 74° to its shortest bond (to W)", "isotope": "17O", "quadrupole_coupling_size_MHz": 0.604, "highest_NQR_line_MHz": 0.163}, "O5": {"Vzz_1e21_V_per_m2": -0.27, "asymmetry": 0.52, "Vzz_axis": "at 50° to its shortest bond (to W)", "isotope": "17O", "quadrupole_coupling_size_MHz": 0.166, "highest_NQR_line_MHz": 0.048}, "O6": {"Vzz_1e21_V_per_m2": -0.73, "asymmetry": 0.85, "Vzz_axis": "at 89° to its shortest bond (to W)", "isotope": "17O", "quadrupole_coupling_size_MHz": 0.453, "highest_NQR_line_MHz": 0.123}, "O7": {"Vzz_1e21_V_per_m2": -0.35, "asymmetry": 0.35, "Vzz_axis": "at 52° to its shortest bond (to W)", "isotope": "17O", "quadrupole_coupling_size_MHz": 0.215, "highest_NQR_line_MHz": 0.063}, "O8": {"Vzz_1e21_V_per_m2": -0.67, "asymmetry": 0.86, "Vzz_axis": "at 73° to its shortest bond (to W)", "isotope": "17O", "quadrupole_coupling_size_MHz": 0.414, "highest_NQR_line_MHz": 0.112}, "O9": {"Vzz_1e21_V_per_m2": -0.65, "asymmetry": 0.47, "Vzz_axis": "at 73° to its shortest bond (to W)", "isotope": "17O", "quadrupole_coupling_size_MHz": 0.4, "highest_NQR_line_MHz": 0.115}, "O10": {"Vzz_1e21_V_per_m2": 0.28, "asymmetry": 0.58, "Vzz_axis": "at 46° to its shortest bond (to W)", "isotope": "17O", "quadrupole_coupling_size_MHz": 0.172, "highest_NQR_line_MHz": 0.049}, "O11": {"Vzz_1e21_V_per_m2": -1.2, "asymmetry": 0.89, "Vzz_axis": "at 74° to its shortest bond (to W)", "isotope": "17O", "quadrupole_coupling_size_MHz": 0.744, "highest_NQR_line_MHz": 0.2}, "O12": {"Vzz_1e21_V_per_m2": 0.39, "asymmetry": 0.67, "Vzz_axis": "at 83° to its shortest bond (to W)", "isotope": "17O", "quadrupole_coupling_size_MHz": 0.239, "highest_NQR_line_MHz": 0.067}}}, "ground_state": {"method": "r²SCAN", "program": "dft", "energy_above_hull_meV_per_atom": 8, "magnetic_order": "none"}, "notes_on_the_results": {"notes": ["By Löwdin's projections, O1's p orbital along the axis of Vzz holds 1.64 electrons, and the two across it 1.66 each on average; O11's p orbital along the axis of Vzz holds 1.67 electrons, and the two across it 1.64 each on average; O4's p orbital along the axis of Vzz holds 1.67 electrons, and the two across it 1.65 each on average. These counts move charge from anions to cations, so they compare only between sites with like neighbours, and to about 0.03 electron. In our tests an imbalance of under 0.2 electron followed the gradient poorly.", "Where the asymmetry is near 1, Vzz's sign and axis say little."]}, "run_times": {"this_property": ["r²SCAN single point with electric field gradients (20 atoms, 160 k-points): 22 s on 16 vCPUs (AMD EPYC).", "r²SCAN single point (20 atoms, 160 k-points): 29 s on 16 vCPUs (AMD EPYC).", "Together these used 14 vCPU-minutes."]}}